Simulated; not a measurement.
{"formula": "Sc6AgGa3", "space_group": "P2_1/m", "property": "relaxed structure and formation energy", "method": {"name": "r²SCAN", "program": "dft", "known_error": "On alloys and other crystals with few anions or none in our tests, it missed measured formation enthalpies by 0.05 eV per atom and volumes by 1.5% on average. Its competing phases and elements may have used any of our builds. Put on one zero, their energies agreed within 0.13 meV per atom in nine of ten, but about one magnetic run in fifty ended in another state."}, "notes": ["A learned potential took the relaxation's first steps, and DFT finished it. No distortion of lower symmetry was looked for, except any that an order of spins or orbitals brings, so the crystal may be unstable against one.", "The hull is built from a list of measured and predicted phases of these elements, in the same method. Most of those were relaxed by a learned potential and then loosely by DFT, which in a few left the potential's cell as it was.", "In our tests the cohesive energies of 22 transition metals missed by 0.4 eV per atom on average, and a compound carries its elements' errors in proportion.", "The states at the Fermi level are averaged over about 0.1 eV.", "A label such as Sc1 counts that element's sites, in the structure's order.", "The formation energy is relative to hcp Sc (ferromagnetic in r²SCAN, unlike the real metal; the moments lower that metal by about 40 meV per Sc atom), fcc Ag and α-Ga.", "Our list of phases has no other structure of this formula, so none was compared."], "caution": "Some of these results are doubtful; see the notes after them.", "structure": {"cell": {"a": 8.441, "b": 4.785, "c": 10.473, "beta": 108.2}, "sites": [["Sc", "2e", 0.0394, 0.25, 0.4116], ["Sc", "2e", 0.2469, 0.25, 0.9961], ["Sc", "2e", 0.3653, 0.25, 0.33], ["Sc", "2e", 0.3969, 0.25, 0.6198], ["Sc", "2e", 0.6653, 0.25, 0.1992], ["Sc", "2e", 0.8487, 0.25, 0.825], ["Ag", "2e", 0.5521, 0.25, 0.8943], ["Ga", "2e", 0.1247, 0.25, 0.7109], ["Ga", "2e", 0.7187, 0.25, 0.5299], ["Ga", "2e", 0.9711, 0.25, 0.1185]], "relaxed_in": "r²SCAN", "before_relaxation": {"source": "a calculated one from the Alexandria database", "space_group": "P2_1/m", "cell": {"a": 8.474, "b": 4.804, "c": 10.512, "beta": 108.46}, "sites": [["Sc", "2e", 0.042, 0.25, 0.4134], ["Sc", "2e", 0.2452, 0.25, 0.9979], ["Sc", "2e", 0.3648, 0.25, 0.3316], ["Sc", "2e", 0.3979, 0.25, 0.6219], ["Sc", "2e", 0.6693, 0.25, 0.2026], ["Sc", "2e", 0.8461, 0.25, 0.8249], ["Ag", "2e", 0.5481, 0.25, 0.8995], ["Ga", "2e", 0.1217, 0.25, 0.7106], ["Ga", "2e", 0.7193, 0.25, 0.5278], ["Ga", "2e", 0.9715, 0.25, 0.1199]]}}, "values": {"formation_energy_eV_per_atom": -0.447, "energy_above_hull_meV_per_atom": 91, "cohesive_energy_eV_per_atom": 4.0, "band_gap_eV": 0.0, "states_at_fermi_level_per_eV_per_atom": 0.7, "unenhanced_sommerfeld_coefficient_mJ_per_K2_per_mol_of_atoms": 1.65, "density_g_per_cm3": 4.85, "volume_Å3_per_atom": 20.09, "magnetic_order": "ferromagnetic", "kind_of_order_is_decided_in_this_method": false, "net_moment_μB_per_formula_unit": 1.4, "dimensions_of_bonding": 3, "is_polar": false, "nearest_neighbours_Å": {"Sc–Ga": 2.75, "Sc–Ag": 2.76, "Sc–Sc": 2.96}, "neighbours": {"Sc1": "7 Ga at 2.86 to 3.31 Å and 5 Sc at 3.12 to 3.24 Å", "Sc2": "4 Ga (1 at 2.84, 1 at 2.99 and 2 at 3.03 Å), 3 Ag (2 at 2.95 and 1 at 3.08 Å) and 7 Sc at 3.28 to 3.51 Å", "Sc3": "8 Sc at 2.96 to 3.32 Å, 4 Ga (2 at 3.01, 1 at 3.06 and 1 at 3.37 Å) and 2 Ag at 3.57 Å", "Sc4": "4 Ga (1 at 2.75, 2 at 2.86 and 1 at 3.14 Å), 1 Ag at 2.76 Å and 6 Sc at 2.96 to 3.20 Å", "Sc5": "4 Ga (2 at 2.95, 1 at 2.96 and 1 at 3.35 Å), 3 Ag (2 at 2.99 and 1 at 3.03 Å) and 7 Sc at 3.20 to 3.51 Å", "Sc6": "5 Ga at 2.80 to 2.94 Å, 1 Ag at 2.82 Å and 5 Sc (2 at 3.13, 1 at 3.28 and 2 at 3.29 Å)", "Ag": "10 Sc (8 at 2.76 to 3.08 and 2 at 3.57 Å), 2 Ga at 3.52 and 3.58 Å and 2 Ag at 3.55 Å", "Ga1": "8 Sc at 2.75 to 2.99 Å and 2 Ga at 3.24 Å", "Ga2": "11 Sc at 2.86 to 3.35 Å and 1 Ga at 3.36 Å [anticuboctahedron]", "Ga3": "9 Sc at 2.80 to 3.37 Å and 2 Ga at 3.24 Å"}, "lowest_mixture_of_other_formulas": [{"formula": "Sc3Ga2", "space_group": "I4/mcm", "share_of_atoms": 0.75, "formation_energy_eV_per_atom": -0.643, "structure_is_from": "the Materials Project"}, {"formula": "Sc2Ag", "space_group": "Fd-3m", "share_of_atoms": 0.15, "formation_energy_eV_per_atom": -0.195, "structure_is_from": "Alexandria"}, {"formula": "ScAg", "space_group": "Pm-3m", "share_of_atoms": 0.1, "formation_energy_eV_per_atom": -0.266, "structure_is_from": "the Materials Project"}], "energy_above_that_mixture_meV_per_atom": 91}, "notes_on_the_results": {"notes": ["The magnetic order is undecided, since the lowest states are too close to rank with confidence. DFT often gives a metal weak moments that the real one lacks, so this one's may not be real."]}, "run_times": {"relaxation_and_ground_state": ["The learned potential PET-MAD, first guess at the structure, which DFT may not use (20 atoms): 11 s on 4 vCPUs (AMD EPYC).", "r²SCAN single point (20 atoms, 24 k-points, spin-polarised): 58 s on 4 vCPUs (Intel Xeon).", "r²SCAN single point, 34 runs: from 16 s (20 atoms, 120 k-points, light settings) to 6.0 min (40 atoms, 60 k-points, spin-polarised, light settings) on 16 vCPUs, summing to 63 min.", "r²SCAN relaxation (20 atoms, 96 k-points, spin-polarised, 6 steps): 1.9 min on 16 vCPUs (Intel Xeon).", "r²SCAN single point, 15 runs (spin-polarised, light settings): from 3.5 min to 25 min (both of those: 40 atoms, 60 k-points) on 16 vCPUs (Intel Xeon), summing to 2.5 h.", "r²SCAN single point with band energies (20 atoms, 240 k-points, bands at 191 k-points, spin-polarised): 4.0 min on 16 vCPUs (Intel Xeon).", "Together these used 59 vCPU-hours."]}}